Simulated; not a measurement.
{"formula": "LaGaSe2", "space_group": "P2_1/m", "property": "effective masses", "method": {"name": "r²SCAN+rVV10 without spin–orbit coupling or phonons, as the bare bands' conductivity masses, averaged over each edge's carriers at 300 K", "program": "The DFT code and BoltzTraP2 26.3.1", "known_error": "In our tests against HSE06 with spin–orbit coupling, r²SCAN's mean masses were 8% off for the electrons of 12 semiconductors and 13% off for the holes of nine, which were mostly too light."}, "notes": ["A carrier's mass is the harmonic mean over directions.", "The distance to the next band is the least at one k-point, among the states within 0.1 eV of the edge.", "Coordinates of k are in the reciprocal axes of the conventional cell."], "caution": "Some of these results are doubtful; see the notes after them.", "values": {"electron_mass_mₑ": 0.38, "electron_masses_by_direction_mₑ": {"along b": 0.33, "at 2° from a": 0.34, "at 2° from the normal to the ab plane": 0.52}, "electron_density_of_states_mass_mₑ": 0.39, "effective_density_of_conduction_states_at_300_K_per_cm3": 6.2e+18, "conduction_bottom_at": "zone-boundary point k = (0, 0, 0.5)", "distance_to_the_next_conduction_band_eV": 1.08, "hole_mass_mₑ": 0.3, "hole_masses_by_direction_mₑ": {"along b": 0.2, "along a": 0.24, "along c": 1.4}, "hole_density_of_states_mass_mₑ": 0.86, "effective_density_of_valence_states_at_300_K_per_cm3": 2e+19, "valence_top_at": "near k = (0, 0.4, 0.5)", "distance_to_the_next_valence_band_eV": 0.33}, "structure": {"cell": {"a": 4.208, "b": 4.232, "c": 11.067, "beta": 91.22}, "sites": [["La", "2e", 0.2394, 0.25, 0.3275], ["Ga", "2e", 0.6615, 0.25, 0.8846], ["Se", "2e", 0.2542, 0.25, 0.6067], ["Se", "2e", 0.7407, 0.25, 0.1114]], "relaxed_in": "r²SCAN+rVV10", "starting_structure": "a calculated one from the Alexandria database"}, "ground_state": {"method": "r²SCAN+rVV10", "program": "dft", "energy_above_hull_meV_per_atom": 56, "magnetic_order": "none"}, "notes_on_the_results": {"notes": ["HSE06 puts the valence top near k = (0.41, 0, −0.02), so the holes' masses may differ from these.", "The remaining notes are on the crystal's structure and ground state.", "Another structure of this formula, one from Alexandria in space group Pm, lies 28 meV per atom below the crystal.", "In r²SCAN+rVV10, a gap as narrow as this crystal's is often half the real one, or less."]}, "run_times": {"this_property": ["r²SCAN+rVV10 single point with band energies, 5 runs (8 atoms, 120 k-points): from 8 s (bands at 320 k-points) to 31 s (bands at 256 k-points) on 16 vCPUs, summing to 77 s.", "r²SCAN+rVV10 single point with band energies (8 atoms, 120 k-points, bands at 1 k-point): 23 s on 4 vCPUs (Intel Xeon).", "BoltzTraP2, band interpolation and Boltzmann transport (8 atoms, 3 bands, 583 irreducible k-points): 6 s on 4 vCPUs (AMD EPYC).", "Together these used 22 vCPU-minutes."]}}